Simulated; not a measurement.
{"formula": "TbAsO4", "space_group": "I4_1/amd", "property": "electric field gradients and quadrupole couplings", "method": {"name": "r²SCAN", "program": "our DFT code", "known_error": "In our tests on 74 crystals, 83 quadrupole couplings of various elements lay typically 10% from the measured ones, and within 25% four times in five, though small ones can be far off."}, "notes": ["The gradients are for atoms at rest. Vzz is the tensor's principal value of largest size. A coupling is the size of eQVzz/h, for the isotope's tabulated quadrupole moment Q (Stone, IAEA, INDC(NDS)-0833, 2021).", "Any hyperfine field from the 4f moments of Tb is left out.", "The remaining notes are on the crystal's structure and ground state.", "Tb is calculated as trivalent, with its 4f electrons held in the core, so their moment and levels are left out. Its PAW file is pslibrary's, regenerated with an added f projector that was set by agreement with VASP.", "Tb's filled 4f level can really lie above the anions' bands, and narrow the gap greatly.", "The gap in r²SCAN is usually too narrow, unless a real 4f level lies inside it."], "caution": "The crystal's structure or ground state is in some doubt; see the notes after the results.", "structure": {"origin_choice": 2, "cell": {"a": 7.093, "c": 6.308}, "sites": [["Tb", "4a", 0, 0.75, 0.125], ["As", "4b", 0, 0.25, 0.375], ["O", "16h", 0, 0.069, 0.2015]], "relaxed_in": "r²SCAN", "starting_structure": "a measured one from the Crystallography Open Database"}, "values": {"sites": {"Tb": {"Vzz_1e21_V_per_m2": null}, "As": {"Vzz_1e21_V_per_m2": -3.66, "asymmetry": 0.0, "Vzz_axis": "along c", "isotope": "75As", "quadrupole_coupling_size_MHz": 27.5, "highest_NQR_line_MHz": 13.8}, "O": {"Vzz_1e21_V_per_m2": 12.7, "asymmetry": 0.09, "isotope": "17O", "quadrupole_coupling_size_MHz": 7.86, "highest_NQR_line_MHz": 2.36}}}, "ground_state": {"method": "r²SCAN", "program": "our DFT code", "energy_above_hull_meV_per_atom": 0, "magnetic_order_without_4f_moments": "none"}, "notes_on_the_results": {"notes": ["In 10²¹ V/m², Vzz comes out as −0.66 (asymmetry 0.00) at Tb. That isn't given as a value, since the 4f electrons are frozen as a round shell, which leaves out their own gradient.", "By Löwdin's projections, As's p orbital along the axis of Vzz holds 0.66 electrons, and the two across it 0.67 each on average. These counts move charge from anions to cations, so they compare only between sites with like neighbours, and to about 0.03 electron. In our tests an imbalance of under 0.2 electron followed the gradient poorly.", "The remaining notes are on the crystal's structure and ground state.", "Learned potentials relaxed some other structures of this formula and put them higher, and DFT didn't calculate them, so one may still be lower."]}, "run_times": {"this_property": ["Our DFT code, r²SCAN single point with electric field gradients (12 atoms, 256 k-points): 8 s on 4 vCPUs (AMD EPYC).", "Our DFT code, r²SCAN single point (12 atoms, 256 k-points): 12 s on 4 vCPUs (AMD EPYC).", "Together these used 80 vCPU-seconds."]}}